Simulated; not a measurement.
{"material": "amorphous C₆₁H₂₄B₁₅ at 2.814 g/cm³", "nominal_atomic_percent": {"B": 15.0, "C": 61.0, "H": 24.0}, "how_its_cells_were_made": "Learned potentials (NEPs) cooled 6 melts of about 120 atoms (starting temperature 4000 K) at 8.8 to 560 K/ps, at the stated density. Of several coolings of each, the amorphous one of lowest energy was annealed by the learned potential PET-MAD. The amorphous ones were 6 from NEP89. VASP, in r²SCAN+rVV10 without spin, then relaxed each glass's atoms at 0 K. Springs hindered gas molecules from forming while it was hot. The density is an input. So fast a quench leaves far more dangling bonds than a real film has, and the composition may really crystallise or unmix.", "cell": "Number 1 of 6. One cell's values scatter about the glass's.", "atoms_in_the_cell": {"B": 18, "C": 72, "H": 28}, "structure": {"method": "A learned potential's quench, last relaxed in r²SCAN+rVV10 by our DFT code.", "cubic_cell_side_angstrom": 8.626, "positions_angstrom": {"B": [[5.65, 7.22, 1.15], [4.47, 2.84, 1.3], [3.25, 8.15, 2.62], [8.16, 2.5, 8.1], [6.28, 3.69, 0.86], [3.63, 1.93, 3.62], [8.27, 7.95, 1.36], [3.35, 7.53, 0.44], [8.04, 5.02, 3.29], [4.25, 4.02, 7.47], [5.52, 0.9, 3.66], [8.49, 3.4, 1.38], [4.27, 6.79, 7.73], [6.7, 8.2, 2.27], [5.49, 2.04, 7.32], [3.42, 3.09, 0.07], [6.41, 1.24, 1.9], [5.81, 4.35, 7.95]], "C": [[7.57, 1.42, 5.9], [1.61, 5.32, 0.84], [1.1, 3.26, 7.64], [1.59, 2.43, 6.51], [1.82, 0.1, 5.88], [5.25, 1.88, 5.03], [1.28, 1.99, 4.24], [4.05, 6.62, 6.15], [2.66, 6.28, 5.67], [1.76, 3.75, 2.66], [6.9, 3.72, 5.11], [6.54, 7.49, 5.04], [4.82, 7.88, 8.61], [4.31, 8.02, 5.91], [7.65, 7.46, 7.11], [1.97, 1.39, 1.95], [1.33, 4.66, 7.21], [7.29, 4.18, 1.95], [1.76, 5.6, 8.18], [8.34, 1.22, 7.18], [3.17, 4.23, 2.84], [3.29, 0.31, 5.53], [7.21, 5.72, 2.27], [1.78, 8.62, 2.36], [7.91, 2.67, 5.13], [5.8, 2.22, 0.91], [5.68, 8.36, 5.99], [1.67, 2.34, 3.02], [4.02, 2.42, 7.44], [1.37, 6.93, 7.65], [7.3, 5.07, 4.8], [7.89, 7.69, 5.62], [1.36, 1.69, 0.68], [1.19, 7.69, 1.34], [3.38, 4.0, 5.99], [6.24, 6.06, 5.08], [3.11, 2.56, 6.22], [3.31, 6.88, 1.87], [0.98, 4.67, 3.51], [8.56, 6.49, 7.68], [4.16, 3.16, 2.8], [8.19, 0.39, 5.05], [1.2, 8.31, 3.59], [8.61, 5.38, 5.49], [7.72, 0.08, 7.88], [0.81, 2.94, 5.25], [3.72, 1.7, 5.18], [8.55, 1.95, 0.97], [1.76, 6.37, 1.81], [1.89, 7.93, 0.01], [7.14, 6.92, 1.41], [7.92, 0.88, 1.86], [4.63, 6.22, 1.91], [1.07, 4.43, 4.98], [1.87, 0.74, 8.26], [6.18, 8.09, 3.72], [1.24, 1.04, 6.94], [1.18, 6.02, 3.09], [1.02, 0.6, 4.68], [6.57, 2.86, 8.16], [0.81, 7.05, 3.9], [6.06, 1.19, 6.11], [1.32, 3.97, 1.24], [2.2, 4.86, 5.92], [5.59, 3.33, 5.11], [4.64, 4.33, 5.45], [4.14, 0.66, 2.98], [1.6, 7.22, 6.15], [5.02, 5.68, 5.49], [8.59, 5.21, 6.93], [1.88, 3.01, 0.25], [0.38, 6.79, 5.25]], "H": [[4.32, 0.78, 1.9], [2.91, 1.02, 8.15], [3.3, 4.87, 2.02], [8.46, 8.53, 0.03], [3.47, 4.42, 8.4], [6.41, 5.33, 7.71], [4.61, 5.34, 1.29], [3.25, 4.82, 3.74], [8.4, 1.02, 2.81], [6.79, 0.36, 8.35], [5.31, 7.5, 3.47], [5.01, 0.25, 8.24], [8.24, 6.26, 0.05], [6.24, 1.82, 3.03], [5.08, 3.54, 3.23], [3.35, 8.39, 4.51], [3.45, 6.14, 8.37], [4.84, 5.85, 2.9], [6.31, 5.76, 2.83], [2.99, 1.54, 1.65], [7.7, 0.42, 4.1], [5.83, 7.96, 6.97], [2.78, 6.38, 4.59], [6.76, 3.65, 2.76], [7.81, 2.35, 4.08], [5.41, 4.54, 0.58], [7.85, 4.51, 7.24], [6.72, 6.92, 7.25]]}}, "density": {"method": "It's an input.", "g_per_cm3": 2.81}, "pressure": {"method": "The static pressure at that density, in r²SCAN+rVV10 by our DFT code.", "known_error": "It was within 1.5 GPa of VASP's in 19 films. It depends on the quench, and isn't a prediction of a deposited film's stress.", "caution": "Some of these results are doubtful; see the notes after them.", "gpa": 34.6, "notes_on_the_results": {"caution": ["At this density the quenched network is strongly compressed, so the values below aren't those of a film that is free of stress."]}}, "thermal_conductivity": {"method": "Calculated by the harmonic theory of Allen and Feldman, in r²SCAN+rVV10 without spin, by our plane-wave PAW DFT code. That relaxed the cell's atoms again at its volume, to 0.003 eV/Å, and found its force constants by perturbation theory, at 500 eV and the k-point (¼, ¼, ¼). They were interpolated to 4×4×4 wavevectors, with the long-ranged forces of the Born charges. A mode's diffusivity sums its couplings to the others by the heat flux, and we gave that sum's delta function a Gaussian's standard deviation of 2.9 meV, which is four spacings of the lower half of the modes. The modes have Bose–Einstein statistics, and the structure is frozen at every temperature. Anharmonicity, the long free paths of sound waves, any electrons' heat and a film's interfaces are left out.", "known_error": "It failed its check, and can read far too low. For 17 films of silicon nitride, silicon and carbon at room temperature, it gave a median 0.7 of the measured value, and 0.4 to 1.0 for eight in ten. It told them apart no better than one constant does. Hydrogenated silicon came out at a third of the measured value, and a bulk diamond-like carbon at under a tenth. Three carbon films read 0.8 to 1.5 at room temperature, and 0.4 to 0.9 at 100 K.", "cautions": ["Some of these results are doubtful; see the notes after them."], "at_300_k_w_per_m_k": 1.99, "along_x_y_and_z_at_300_k_w_per_m_k": [1.91, 2.48, 1.58], "by_temperature_w_per_m_k": {"100 K": 0.411, "150 K": 0.804, "200 K": 1.23, "250 K": 1.63, "300 K": 1.99, "400 K": 2.56, "500 K": 2.95, "600 K": 3.22}, "notes_on_the_results": {"cautions": ["In this cell, halving or doubling the Gaussian changes the value at 300 K by 10%.", "In this cell, halving or doubling the Gaussian changes the value at 100 K by 32%."]}}, "dielectric_response": {"method": "Perturbation theory in r²SCAN+rVV10 by our DFT code, on a shifted 2×2×2 mesh, with the ions' part from the harmonic modes at Γ. One soft mode can dominate that part in a cell.", "known_error": "These weren't checked against measurements, and defect levels in a quenched cell's gap can inflate them. In 16 cells the electronic constant was a median 7% above that of a method in VASP, and the static one 11%.", "electronic_dielectric_constant": 9.63, "static_dielectric_constant": 12.8, "mean_born_charges_e": {"B": 1.01, "C": -0.26, "H": 0.01}}, "run_times": ["r²SCAN+rVV10 relaxation, perturbation theory with a field and Allen–Feldman sums in our DFT code (118 atoms): 405 s on 16 vCPUs (AMD EPYC)."]}